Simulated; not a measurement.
{"material": "amorphous Si₆₂Al₂₂Ca₁₆ oxide", "nominal_atomic_percent": {"Al": 8.06, "Ca": 5.86, "O": 63.37, "Si": 22.71}, "how_its_cells_were_made": "The learned potential PET-MAD-S 1.6 cooled 6 melts of about 100 atoms (starting temperature 3800 to 4300 K) at 84 to 94 K/ps, with its pressure corrected to DFT's, to 45% of their starting temperature, and then to 300 K in a few ps. VASP, in r²SCAN+rVV10 without spin, then relaxed each glass's atoms and volume at 0 K. Springs kept the hot anions from pairing. So fast a quench leaves more disorder than a real glass has, and the composition may really crystallise or unmix.", "cell": "Number 6 of 6. One cell's values scatter about the glass's.", "atoms_in_the_cell": {"Al": 8, "Ca": 6, "O": 64, "Si": 23}, "structure": {"method": "A learned potential's quench, last relaxed in r²SCAN+rVV10 by our DFT code.", "cubic_cell_side_angstrom": 11.174, "positions_angstrom": {"Al": [[7.42, 7.89, 8.39], [7.89, 3.29, 8.35], [8.51, 8.89, 5.64], [8.65, 10.42, 1.6], [5.75, 4.15, 3.89], [4.26, 7.48, 7.96], [7.18, 10.99, 3.91], [10.68, 0.05, 8.49]], "Ca": [[4.39, 6.08, 2.16], [5.92, 7.54, 5.14], [7.52, 0.2, 8.92], [10.83, 8.1, 7.88], [2.4, 8.23, 10.37], [10.22, 5.61, 10.04]], "O": [[8.47, 0.41, 0.35], [1.75, 8.88, 3.41], [4.49, 8.59, 9.43], [3.9, 6.09, 8.94], [0.0, 1.44, 9.36], [7.96, 6.7, 9.6], [3.23, 10.54, 6.92], [2.82, 0.02, 4.54], [1.23, 3.38, 10.56], [2.54, 10.87, 2.04], [3.74, 4.15, 10.66], [3.43, 1.81, 9.75], [7.16, 9.85, 2.36], [8.35, 7.31, 4.84], [9.96, 2.68, 0.31], [4.56, 5.39, 4.35], [7.24, 2.56, 1.08], [0.73, 10.28, 7.7], [8.69, 8.45, 7.32], [5.09, 3.3, 2.52], [5.67, 5.92, 11.04], [9.79, 5.24, 5.65], [8.19, 2.15, 9.71], [10.05, 10.02, 9.61], [5.41, 11.04, 9.93], [0.4, 11.09, 3.46], [3.04, 10.79, 10.81], [6.86, 4.35, 9.33], [7.07, 9.24, 9.48], [3.24, 6.55, 0.33], [4.84, 1.36, 0.8], [7.05, 9.64, 5.05], [10.14, 1.29, 5.13], [6.74, 5.27, 2.96], [2.46, 8.31, 8.12], [8.14, 5.23, 0.52], [8.7, 2.93, 6.72], [2.36, 1.88, 6.37], [9.38, 4.39, 8.4], [9.28, 5.77, 2.94], [0.91, 1.14, 0.63], [2.25, 6.52, 4.3], [0.88, 9.7, 0.23], [3.85, 6.94, 6.28], [4.88, 1.09, 5.85], [5.25, 7.99, 2.97], [6.26, 1.03, 3.06], [11.15, 5.98, 7.84], [6.54, 2.06, 7.7], [6.18, 3.34, 5.32], [5.59, 9.0, 0.55], [9.64, 9.16, 0.97], [11.06, 7.71, 10.24], [7.51, 1.01, 5.48], [9.93, 9.8, 5.17], [1.38, 8.64, 5.89], [8.96, 0.03, 3.19], [7.46, 7.4, 1.66], [9.29, 0.43, 7.46], [10.94, 7.23, 4.35], [2.64, 4.45, 5.86], [2.47, 3.69, 8.3], [0.3, 3.54, 6.79], [5.99, 7.59, 7.46]], "Si": [[0.17, 2.15, 10.77], [5.62, 9.39, 10.16], [6.32, 8.53, 1.92], [10.19, 11.09, 4.27], [4.13, 5.72, 10.45], [10.38, 4.74, 7.13], [3.33, 0.66, 5.93], [2.71, 3.26, 9.82], [5.87, 2.04, 1.88], [6.23, 1.96, 6.12], [1.89, 10.49, 3.45], [3.31, 5.79, 5.31], [9.58, 6.33, 4.47], [1.78, 10.98, 0.65], [10.58, 9.13, 10.86], [8.44, 2.01, 0.12], [7.12, 5.52, 10.36], [2.02, 9.49, 7.15], [8.98, 1.47, 6.23], [1.91, 3.38, 6.83], [4.22, 0.74, 10.64], [7.92, 5.88, 2.04], [1.26, 7.79, 4.51]]}}, "density": {"method": "The volume that VASP's r²SCAN+rVV10 gave after the learned potential's quench.", "known_error": "It was 4% from the measured density (root mean square) in 45 oxide glasses and dense films.", "g_per_cm3": 2.53}, "thermal_conductivity": {"method": "Calculated by the harmonic theory of Allen and Feldman, in r²SCAN+rVV10 without spin, by our plane-wave PAW DFT code. That relaxed the cell's atoms again at its volume, to 0.003 eV/Å, and found its force constants by perturbation theory, at 500 eV and Γ. They were interpolated to 4×4×4 wavevectors, with the long-ranged forces of the Born charges. A mode's diffusivity sums its couplings to the others by the heat flux, and we gave that sum's delta function a Gaussian's standard deviation of 1.4 meV, which is four spacings of the lower half of the modes. The modes have Bose–Einstein statistics, and the structure is frozen at every temperature. Anharmonicity, the long free paths of sound waves, any electrons' heat and a film's interfaces are left out.", "known_error": "It usually reads low, and it failed its check on films. For about 55 bulk oxide glasses at room temperature, it gave a median 0.8 of the measured value, and 0.65 to 1.1 for eight in ten. About a quarter of those were measured as diffusivities, which we multiplied by our own heat capacities. For 19 oxide and nitride films the median was 0.8 too, but that range was 0.5 to 1.6, and it predicted the changes between one laboratory's films no better than assuming none. In–Zn and In–Ga–Zn oxides read 0.45 to 0.75, and no oxide of Hf or Zr could be checked. Other temperatures are nearly unchecked, and the cold values can be much lower still, as Si₃N₄'s was at 100 K.", "at_300_k_w_per_m_k": 0.98, "along_x_y_and_z_at_300_k_w_per_m_k": [0.911, 0.992, 1.04], "by_temperature_w_per_m_k": {"100 K": 0.484, "150 K": 0.677, "200 K": 0.812, "250 K": 0.909, "300 K": 0.98, "400 K": 1.08, "500 K": 1.13, "600 K": 1.17}}, "dielectric_response": {"method": "Perturbation theory in r²SCAN+rVV10 by our DFT code, on a shifted 2×2×2 mesh, with the ions' part from the harmonic modes at Γ. One soft mode can dominate that part in a cell.", "known_error": "These weren't themselves checked against measurements. In 356 oxide cells both constants were a median 2% above those of a method in VASP, whose static constant erred by about 25% against measured oxides. That one was 1.6 to 1.8 times too high for five of nine films with much La or Zr, and only 0.4 to 0.6 of the four highest measured constants, those of Nb₂O₅, SrTa₂O₆, LaLuO₃ and a bismuth borate.", "electronic_dielectric_constant": 2.39, "static_dielectric_constant": 5.78, "mean_born_charges_e": {"Al": 2.68, "Ca": 2.3, "O": -1.7, "Si": 3.2}}, "run_times": ["r²SCAN+rVV10 relaxation, perturbation theory with a field and Allen–Feldman sums in our DFT code (101 atoms): 425 s on 16 vCPUs (AMD EPYC)."]}